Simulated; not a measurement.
{"formula": "TaCrPd6", "space_group": "P4/mmm", "property": "orbital make-up of the electronic states", "method": {"name": "r²SCAN, with Löwdin's projections of the states", "program": "our DFT code", "known_error": "In our tests on 61 crystals, our DFT code and VASP agreed within 0.05 eV on a centre and 1 point on a share nine times in ten, but another choice of orbitals often changes a share by 10 to 60% of itself, and typically moves a centre by 0.1 eV, or by 0.3 for an early metal's d and 0.7 for a metal's p."}, "notes": ["Our DFT code projects the states on free atoms' orbitals, made orthogonal by Löwdin's method, and our own script averages over energy, so counts and shares are approximate.", "A shell's centre is the mean energy of the middle 80% of its filled states, over all its element's atoms, and its marks are the means around their 10% and 90% points. Its count includes its share of the bonds, so a formally empty shell has one too.", "Energies are from the Fermi level, and states are counted down to −12 eV, or −17 for Ta 5d and Cr 3d. A shell may have gaps between its marks, so its centre is a mean and needn't be a level. Weight in a distant band can pull a mark far out, and the centre too.", "Densities of states are of both spins, and are converged to about 5%, except beside narrow peaks and in dips. Those at the Fermi level are averaged over about 0.1 eV, so beside a steep edge they take in its tail.", "The rest of the states lies in shells that aren't named, such as most elements' outer s, or in no orbital, as between the atoms. Most metals' empty p shells aren't projected on, so their neighbours' counts and shares take in part of that weight.", "These states are calculated without spin–orbit coupling, which would split Ta 5d.", "The remaining notes are on the crystal's structure and ground state.", "r²SCAN can give a metal moments that are too large, or that the real one lacks, and can choose the wrong order."], "structure": {"cell": {"a": 3.924, "c": 7.824}, "sites": [["Ta", "1a", 0, 0, 0], ["Cr", "1b", 0, 0, 0.5], ["Pd", "1c", 0.5, 0.5, 0], ["Pd", "1d", 0.5, 0.5, 0.5], ["Pd", "4i", 0, 0.5, 0.2437]], "relaxed_in": "r²SCAN", "starting_structure": "a calculated one from the Alexandria database"}, "values": {"filled_shells": {"Ta 5d": {"electrons_per_atom": 3.6, "centre_eV": -3.46, "lower_mark_eV": -5.5, "upper_mark_eV": -0.7}, "Cr 3d": {"electrons_per_atom": 4.8, "centre_eV": -1.42, "lower_mark_eV": -4.0, "upper_mark_eV": -0.2}, "Pd 4d": {"electrons_per_atom": 9.3, "centre_eV": -3.12, "lower_mark_eV": -5.1, "upper_mark_eV": -1.1}}, "states_at_the_fermi_level_per_eV_per_atom": 0.39, "mean_states_per_eV_per_atom_in_ranges_from_the_fermi_level": {"−1.5 to 0 eV": 1.09, "−0.3 to 0 eV": 0.92, "0 to 0.3 eV": 0.28, "0 to 1.5 eV": 0.46}, "shares_at_the_fermi_level_percent": {"Pd 4d": 36, "Cr 3d": 34, "Ta 5d": 11, "the rest": 18}, "states_at_the_fermi_level_per_eV_per_atom_of_its_element": {"Ta 5d": 0.35, "Cr 3d": 1.06, "Pd 4d": 0.18}}, "ground_state": {"method": "r²SCAN", "program": "our DFT code", "energy_above_hull_meV_per_atom": 0, "magnetic_order": "antiferromagnetic"}, "notes_on_the_results": {"notes": ["Within 1.5 eV of the Fermi level the density of states, per eV and atom and averaged over about 0.1 eV, is highest (1.36) at −0.65 eV. Within 1.5 eV of the Fermi level it is lowest (0.22) at +0.55 eV."]}, "run_times": {"this_property": ["Our DFT code, r²SCAN single point with density of states (16 atoms, 243 k-points, 1,445-point k-mesh for the density of states, spin-polarised): 39 s on 16 vCPUs (AMD EPYC)."]}}